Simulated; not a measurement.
{"formula": "Co2HfSn", "space_group": "Fm-3m", "property": "pair of antisites", "of": {"defect": "Hf and Sn on each other's sites", "charge": 0}, "method": {"name": "r²SCAN supercell, relaxed in a fixed cell", "program": "dft", "known_error": "It wasn't checked against measurement; in our tests larger cells changed it by up to 0.52 eV, and may change it by more where the two atoms aren't neighbours or leave their sites."}, "notes": ["Two nearby atoms of unlike elements, from among Co, Hf and Sn, were exchanged in a ferromagnetic supercell of 64 atoms that repeats every 10.8 Å, and all atoms were relaxed in the fixed cell.", "The values leave out spin–orbit coupling.", "The remaining notes are on the crystal's structure and ground state.", "r²SCAN can give a metal moments that are too large, or that the real one lacks, and can choose the wrong order."], "structure": {"cell": {"a": 6.221}, "sites": [["Co", "8c", 0.25, 0.25, 0.25], ["Hf", "4a", 0, 0, 0], ["Sn", "4b", 0.5, 0.5, 0.5]], "relaxed_in": "r²SCAN", "starting_structure": "a measured one from the Crystallography Open Database"}, "values": {"energy_to_exchange_two_nearby_atoms_eV": 2.53}, "ground_state": {"method": "r²SCAN", "program": "dft", "energy_above_hull_meV_per_atom": 0, "magnetic_order": "ferromagnetic"}, "notes_on_the_results": {"notes": ["The cheapest pair is Hf–Sn (3.11 Å), whose exchange takes 2.53 eV.", "The mean distance to the atoms that were nearest to each site goes from 2.69 to 2.67 Å with Sn on Hf's site (8 Co) and from 2.69 to 2.65 Å with Hf on Sn's site (8 Co).", "The final run's finer k-points raised the swap's energy by 0.10 eV, which is included. A learned potential (PET-OMat) gave DFT its first guess, and found no other low minimum by pushing the atoms around this pair, leaving aside any in which it goes back. Further pairs were relaxed only with that potential, which puts Co–Hf (2.69 Å) and Co–Sn (2.69 Å) higher, though it can misrank them."]}, "run_times": {"this_property": ["The learned potential PET-OMat, relaxations of a supercell with an antisite pair (64 atoms, 3 defect positions): 29 s on 16 vCPUs (AMD EPYC).", "r²SCAN relaxation in a fixed cell, 2 runs (64 atoms, 3×3×3 k-mesh, spin-polarised, 4 steps): 90 s to 2.9 min each on 16 vCPUs.", "r²SCAN single point, 2 runs (4 atoms, spin-polarised): 4 s (432 k-points) and 9 s (3,456 k-points) on 4 vCPUs.", "r²SCAN single point (64 atoms, 6×6×6 k-mesh, spin-polarised): 8.0 min on 16 vCPUs (Intel Xeon).", "Together these used 3.4 vCPU-hours.", "Its runs, timed or not, include those on the perfect crystal."]}}